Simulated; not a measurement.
{"film": "amorphous In–Zn oxide (In:Zn = 1:3)", "defect": "an added H₂ molecule", "series": "H₂ molecules in amorphous In–Zn oxide (In:Zn = 1:3), from site to site", "method": "Plane-wave PAW DFT in our DFT code, at the one k-point (¼, ¼, ¼) and at the film's own fixed lattice. r²SCAN found the structures, with the middle of a smooth cutoff at 330 eV in the searches and then at 540 eV. HSE06, DD-PBE0 and HISS are single points at those structures, at 510 eV. DD-PBE0 has 1/ε∞ = 0.252 of exact exchange, by the film's calculated ε∞, and HISS is a double range-separated hybrid. An even number of electrons was relaxed without spin, and then tested for a lower magnetic state in r²SCAN, but in the hybrids only at saddles with a narrow gap. \"HSE06, relaxed\" is no single point, but has each structure converged again in HSE06. At each charge DFT relaxed starting structures about the site, and for a full shell that stayed there a learned potential proposed more. The lowest form at the site was taken, which needn't be the lowest in the cell. Where hops were searched, it then settled, step by step, into any lower minimum that it reaches with its electrons kept, either over less than 0.2 eV or, if that minimum is no hop away, by a way no higher than its lowest hop. Values are for the settled form unless they say otherwise. Only intact H₂ was searched, and a split pair may lie lower. Its turning is treated as a harmonic vibration, which is crude in a wide void. A formation energy has the Fermi level at the conduction edge, counts O from ½O₂ and H from ½H₂ at rest, and has Kumagai and Oba's correction for a charge's images. A level (q/q′) is the Fermi level at which those charges tie. Levels are counted from the same method's conduction edge in the perfect cell, with its atoms at rest, so a negative one is in the gap and a positive one in the band. That edge is at Γ, from a 2×2×2 mesh. Electrons that spread over more than a quarter of the atoms are the band's, and give no value. Atoms' shares and charges, lengths and harmonic wavenumbers are r²SCAN's. A free energy adds the ideal gas and three modes for each atom that comes or goes, and no other change in the film's vibrations or edges. To see whether the glass itself had relaxed, each full shell's form was undone, with any missing O put back in the best of up to 25 holes. A form one hop away wasn't, and may include such a gain. It's the end of one of the lowest few hops, and others may end lower. In, Ga and Zn count as bonded to O within 2.65, 2.35 and 2.5 Å, and to H within 2.45, 2.2 and 2.25. A bond to O is broken or made if it passes that by 0.15 Å on both sides. Coordinates are in Å from the O, the vacant site, the H or the middle of two H.", "film's_making": "The film is modelled by 7 cubic, periodic and stoichiometric cells of 153 atoms, with no surface and no hydrogen of their own. A learned potential cooled each from a melt, at 30 K/ps from 1,900 to 700 K, at no pressure. Most compositions were cooled more slowly, but those like this one then tend to crystallise. 3 more of this film's cells were dropped for beginning to crystallise. r²SCAN relaxed the cells to zero pressure, though a cube keeps a shear stress of about 1 GPa, and aged them: it put a vacancy (neutral, and +2) or a proton at each O, or a hydride beside each metal atom, relaxed, undid that and relaxed again, and kept any form that was over 0.04 eV lower with no O–O or metal–metal bond. A wider search can still find lower ones. A sputtered or ALD film isn't made so, and its structure may differ.", "known_errors": "At 34 sites r²SCAN's search was repeated with twice the effort and another seed. Of their 60 forms, 49 kept their energy within 0.05 eV. Seven came out lower, by up to 0.4 eV (about 30% of r²SCAN's gap), and four higher, by up to 0.75. Forms in five compositions were relaxed again in cells eight times as large, in r²SCAN at the lower cutoff and with no new search. Some bare vacancies then gave their electrons to the band, and fell by 0.4 to 1.5 eV (30% of r²SCAN's gap or more), so the small cell can hold forms that a film wouldn't. They were all three neutral ones whose filled level lay within 0.3 eV of the conduction edge, three of 13 from there to 0.7, and seven of nine at +1 within 0.6, but none of 13 deeper forms. With electrons kept at the defect, 39 levels moved by 0.05 eV (root mean square; 4% of that gap), and 81 formation energies by 0.06, but 20 others, in which more than five atoms move over 0.5 Å, by 0.18 (15%). At the same structures, 16 r²SCAN levels differed in VASP by 0.04 eV, and 40 formation energies by 0.07 (root mean squares; 3 and 5% of the gap). From each method's conduction edge, 29 levels lay on average 0.57 eV higher in r²SCAN than in the RPA with G₀W₀'s edge, and 0.40 higher in HSE06 (19 and 14% of G₀W₀'s gap). DD-PBE0's and HISS's differed from the RPA's by 2 and 5% of it (root mean squares), though their gaps are 17% wider.", "lab_check": "We found no measured energy of H₂ in such a film, so that is unchecked. In crystalline ZnO, r²SCAN's harmonic H–H stretch was 1.4% under the one that measured lines imply.", "cell": {"atoms": "In18 Zn54 O81", "side_Å": 12.46, "film's_density_g/cm³": 6.03}, "site": "cell 6, site 120, an O that was chosen beside its cell's widest void", "cell's_gap_eV": {"r²SCAN": 0.94, "HSE06": 2.08, "DD-PBE0": 2.78, "HISS": 2.96, "HSE06, relaxed": 2.11}, "charges": [{"charge": "0", "starting_structures": "33, of which 2 went to another place or bonding", "hydrogen_is": "H₂", "hydrogen": [{"nearest_O_Å": 2.107, "other_H_Å": 0.747, "Bader_charge_e": -0.01}, {"nearest_O_Å": 2.368, "other_H_Å": 0.747, "Bader_charge_e": -0.01}], "from_the_chosen_site_Å": 2.48, "film's_change": {"furthest_move": "Zn by 0.11 Å"}, "atoms_within_3.5_Å_xyz": "H 0.25 -0.23 -0.16; H -0.25 0.23 0.16; O 1.67 -1.50 -1.06; Zn -2.09 -1.30 -0.47; O -1.67 -1.15 1.62; Zn 2.36 0.34 -1.13; O -0.66 1.87 1.82; O -2.58 0.67 -0.58; Zn 1.08 2.40 1.00; O 2.52 1.14 0.63; Zn 0.56 -0.97 -2.63; Zn -1.75 2.27 0.22; O -0.03 2.97 -0.54; O -1.39 -1.00 -2.51; Zn -1.17 0.35 2.81; O 1.29 0.83 -2.74; Zn 2.49 -1.94 0.81; Zn 0.22 2.32 -2.34; Zn -0.58 -2.54 2.31", "H's_wavenumbers_cm⁻¹": [4294, 622, 424, 414, 351, 228], "formation_energy_eV": {"r²SCAN": 0.27, "HSE06": 0.39, "DD-PBE0": 0.37, "HISS": 0.31, "HSE06, relaxed": 0.39}, "to_add_for_a_free_energy_eV": {"for its H, against 0.05 bar of H₂": {"100 °C": 0.59, "250 °C": 0.79, "400 °C": 0.99}}}], "note_on_the_runs": "A run of rough relaxations has up to four, with the time of all and the steps of the longest.", "run_times": ["rough r²SCAN relaxations of a search, in our DFT code, 11 runs (153 to 155 atoms): 44 to 439 s each on 8 vCPUs (AMD EPYC, Intel Xeon).", "relaxations with a learned potential, and not DFT (155 atoms): 6 s on one shared H100.", "r²SCAN relaxation and single point, in our DFT code, 2 runs (153 to 155 atoms): 204 to 232 s each on 8 vCPUs (AMD EPYC).", "single points in HSE06, DD-PBE0, HISS, with the search for lower states, in our DFT code, 2 runs (153 to 155 atoms): 33 to 36 s each on one H200.", "HSE06 relaxation and single point, in our DFT code, 2 runs (153 to 155 atoms): 17 to 18 s each on one H200.", "r²SCAN force constants by finite differences, in our DFT code (155 atoms): 562 s on 8 vCPUs (AMD EPYC).", "the molecule H₂ in each method, in our DFT code (2 atoms): 55 s on one H200.", "single points in r²SCAN, HSE06, DD-PBE0, HISS, with the search for lower states, in our DFT code (153 atoms): 91 s on one H200.", "single points in HSE06, with the search for lower states, in our DFT code (153 atoms): 29 s on one H200."]}